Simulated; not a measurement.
{"formula": "MgZn2P2", "space_group": "P-3m1", "property": "lattice thermal conductivity", "of": {"temperature_K": 300}, "method": {"name": "the phonons' Boltzmann equation with three-phonon, four-phonon and isotope scattering, and wave-like tunnelling between branches, on forces from r²SCAN", "program": "The DFT code, phono3py 4.13 and FourPhonon 1.3, with our own scripts for the force constants", "known_error": "In our test of r²SCAN near 300 K on 7 crystals with such strongly damped phonons, it was typically a factor of 1.4 from the measured value, and mostly too low."}, "notes": ["The crystal is taken as perfectly ordered, and any mixing of its elements on one kind of site, as in a solid solution, would usually lower the conductivity, and greatly if their masses differ widely.", "The conductivity is a mean over directions, for the perfect lattice as it is at 0 K, whether or not that survives to this temperature.", "The force constants were fitted to the forces in 114 randomly displaced supercells, with Born charges found by perturbation theory with r²SCAN.", "The strongest bonds set the cubic forces' share, which says little of a loosely held atom.", "The carriers' medians are weighted by the heat that each mode carries, and that of the free path needn't be the product of the other two. These medians follow whichever modes still carry the heat, so more scattering can raise them.", "Branches are counted from the lowest at each wavevector.", "The phonons' mesh has 2,601 wavevectors, and a listed mode's share of the heat is that of all its equivalent wavevectors together. The modes nearest Γ also stand for the longer waves that the mesh misses, so their shares, and those of the lowest frequencies, depend on the mesh.", "Tunnelling between branches is in the conductivity, and is left out of the shares of the heat and of the medians.", "Wavevectors q are in the reciprocal axes of the conventional cell."], "caution": "Some of these results are doubtful; see the notes after them.", "values": {"conductivity_W_per_m_K": 3.4, "conductivity_by_axis_W_per_m_K": {"a": 3.8, "b": 3.8, "c": 2.6}, "isotopically_pure_conductivity_W_per_m_K": 3.5, "conductivity_in_100_nm_grains_W_per_m_K": 2.5, "conductivity_by_axis_within_one_100_nm_grain_W_per_m_K": {"a": 2.8, "b": 2.8, "c": 1.8}, "frequency_below_which_heat_is_carried_in_100_nm_grains_cm-1": {"50%": 76, "90%": 167}, "percent_of_heat_by_the_lowest_three_branches_in_100_nm_grains": 75, "lattice_thermal_diffusivity_mm2_per_s": 1.5, "isochoric_heat_capacity_MJ_per_m3_K": 2.21, "heat_carriers": {"median_free_path_nm": 20, "median_speed_km_per_s": 2.7, "median_lifetime_ps": 6.2, "percent_of_heat_capacity_that_carries_half_the_heat": 0.84}, "frequency_below_which_heat_is_carried_cm-1": {"50%": 64, "90%": 128}, "percent_of_heat_by_frequency_cm-1": {"0 to 25": 7, "25 to 50": 32, "50 to 75": 24, "75 to 100": 18, "100 to 125": 9, "125 to 150": 3, "150 to 175": 1, "175 to 200": 1, "200 to 225": 1, "over 225": 5}, "percent_of_heat_by_branch": {"1": 16, "2": 37, "3": 29, "4": 5, "5": 5, "6": 2, "7 to 15": 8}, "modes_that_carry_the_most_heat": [{"branch": 3, "at": "q = (1/17, 0, 0)", "equivalent_wavevectors": 6, "frequency_cm-1": 35, "speed_km_per_s": 6.0, "lifetime_ps": 36, "percent_of_heat": 7.7}, {"branch": 2, "at": "q = (1/17, 0, 0)", "equivalent_wavevectors": 6, "frequency_cm-1": 20, "speed_km_per_s": 3.3, "lifetime_ps": 59, "percent_of_heat": 4.0}, {"branch": 3, "at": "q = (0, 0, 1/9)", "equivalent_wavevectors": 2, "frequency_cm-1": 33, "speed_km_per_s": 5.7, "lifetime_ps": 49, "percent_of_heat": 3.6}, {"branch": 1, "at": "q = (1/17, 0, 1/9)", "equivalent_wavevectors": 6, "frequency_cm-1": 27, "speed_km_per_s": 3.2, "lifetime_ps": 56, "percent_of_heat": 3.1}, {"branch": 2, "at": "q = (1/17, 0, 1/9)", "equivalent_wavevectors": 6, "frequency_cm-1": 29, "speed_km_per_s": 3.3, "lifetime_ps": 50, "percent_of_heat": 3.0}, {"branch": 2, "at": "q = (0, 1/17, 1/9)", "equivalent_wavevectors": 6, "frequency_cm-1": 29, "speed_km_per_s": 3.5, "lifetime_ps": 40, "percent_of_heat": 2.6}, {"branch": 3, "at": "q = (0, 1/17, 1/9)", "equivalent_wavevectors": 6, "frequency_cm-1": 45, "speed_km_per_s": 5.5, "lifetime_ps": 11, "percent_of_heat": 1.8}, {"branch": 2, "at": "q = (1/17, 1/17, 0)", "equivalent_wavevectors": 6, "frequency_cm-1": 35, "speed_km_per_s": 3.3, "lifetime_ps": 35, "percent_of_heat": 1.8}], "heat_capacity_weighted_anharmonic_linewidth_percent_of_frequency": 4.6, "cubic_forces_at_classical_thermal_displacements_percent_of_harmonic": 24, "four_phonon_percent_of_heat_carrying_phonons_scattering": 10, "tunnelling_percent_of_conductivity": 7}, "structure": {"cell": {"a": 3.922, "c": 6.484}, "sites": [["Mg", "1a", 0, 0, 0], ["Zn", "2d", "1/3", "2/3", 0.3675], ["P", "2d", "1/3", "2/3", 0.7562]], "relaxed_in": "r²SCAN", "starting_structure": "a calculated one, made by putting other elements into a structure from the Materials Project or the Crystallography Open Database and relaxing it with the learned potential PET-OMat"}, "ground_state": {"method": "r²SCAN", "program": "dft", "energy_above_hull_meV_per_atom": 0, "magnetic_order": "none"}, "notes_on_the_results": {"notes": ["The conductivity would be 11% higher without four-phonon scattering, and unchanged in the relaxation-time approximation.", "Our own correction for the longest sound waves, which phono3py's mesh samples poorly, gives 11% of the conductivity.", "The grains' walls are taken to scatter every phonon. The conductivity in grains includes 0.23 W/(m K) of tunnelling, which was calculated again with the walls' scattering added to the modes' widths. The values by axis within one grain include tunnelling.", "Tunnelling isn't calculated again for the mean values without four-phonon scattering and with one isotope of each element, but is held at 0.23 W/(m K).", "By the fitted force constants, the lowest optical mode at Γ is 98 cm⁻¹, moving the atoms mostly perpendicular to c, with 73% of its kinetic energy on Zn and 27% on P; and the lowest mode of the waves that double the cell, at A, is 60 cm⁻¹, moving the atoms mostly perpendicular to c, with 71% of its kinetic energy on Zn and 29% on P. A mode can be low because its atoms are heavy, so these shares needn't show which atom is held most loosely.", "At 300 K its phonons are strongly damped. Heat then also shifts their frequencies, which is left out, and can change the value by a third or more.", "A separate calculation of its harmonic spectrum, by frozen waves, found no imaginary mode at its own wavevectors.", "The remaining notes are on the crystal's structure and ground state.", "At its size, the gap in r²SCAN is typically 20 to 40% too narrow, by our tests, and can be under half the real one."]}, "run_times": {"this_property": ["Drawing of randomly displaced supercells: 1 s on 4 vCPUs (AMD EPYC).", "r²SCAN single point, 115 runs: from 6 s (20 atoms, 20 k-points) to 43 s (30 atoms, 3×3×3 k-mesh) on 4 vCPUs, summing to 25 min.", "r²SCAN single point, 3 runs (30 atoms): from 10 s (36 k-points) to 29 s (3×3×3 k-mesh) on 16 vCPUs, summing to 50 s.", "r²SCAN DFPT permittivity and Born charges with their ground state (5 atoms, 240 k-points, 648-point k-mesh for the density and further k-points of its own for the field's response): 34 s on 4 vCPUs (Intel Xeon 6975P-C).", "phono3py and FourPhonon, phonon Boltzmann transport with three-phonon scattering and randomly sampled four-phonon processes, after a fit of force constants to given forces (5 atoms, 2,601 three-phonon q-points): 3.8 min on 16 vCPUs (AMD EPYC).", "Together these used 2.9 vCPU-hours."]}}